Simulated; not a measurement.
{"formula": "BaMn(CO3)F2", "space_group": "P6_3/m", "property": "shifts of the vibrations at Γ with pressure", "method": {"name": "harmonic modes at Γ, from force constants by displacements in r²SCAN+U, in cells with 2% less and more volume, with the shape and atoms relaxed, in the same magnetic order", "program": "The DFT code, with our own scripts for the modes and their slopes", "known_error": "We haven't tested a magnet's slopes against measurement, but in 14 insulators without moments, half of 62 measured slopes, all under 10 cm⁻¹ per GPa, were met within 0.4."}, "notes": ["A Grüneisen parameter is −d ln ν/d ln V, and a slope is that times the frequency over the bulk modulus, both at zero pressure and 0 K.", "In our tests, two codes' Grüneisen parameters differed by up to 0.15 for lines above 170 cm⁻¹, and mostly by up to 0.4 for those from 90 to 150, and none under 90 was compared. For a line near 90 cm⁻¹ that pressure softens fast, they were −5.9 and −4.4.", "Polar modes are taken at their transverse frequencies.", "The magnetic order lowers the symmetry, and so splits some lines. Their means are given.", "The remaining notes are on the crystal's structure and ground state.", "In our tests on oxides of divalent Mn or Ni, the gap in r²SCAN with a U was mostly too narrow, by up to 1.8 eV.", "r²SCAN+U can choose the wrong magnetic order, or give one to a crystal that really has none."], "values": {"highest_mode_slope_cm-1_per_GPa": 6.2, "highest_mode_gruneisen_parameter": 0.27, "least_gruneisen_parameter_of_modes_from_50_cm-1": -0.1, "modes": [{"frequency_cm-1": 68, "symmetry": "E2u", "allowed_in": "neither Raman nor infrared", "gruneisen_parameter": 2.8, "slope_cm-1_per_GPa": 3.0, "kinetic_energy_and_motion": "Ba 97%"}, {"frequency_cm-1": 91, "symmetry": "E2g", "allowed_in": "Raman", "gruneisen_parameter": 1.5, "slope_cm-1_per_GPa": 2.2, "kinetic_energy_and_motion": "Mn 53%, O 36%"}, {"frequency_cm-1": 99, "symmetry": "E1u", "allowed_in": "infrared", "gruneisen_parameter": 4.2, "slope_cm-1_per_GPa": 6.5, "kinetic_energy_and_motion": "Ba 52%, F 20%"}, {"frequency_cm-1": 116, "symmetry": "E2u", "allowed_in": "neither Raman nor infrared", "gruneisen_parameter": 3.5, "slope_cm-1_per_GPa": 6.3, "kinetic_energy_and_motion": "F 86%"}, {"frequency_cm-1": 119, "symmetry": "Bg", "allowed_in": "neither Raman nor infrared", "gruneisen_parameter": 2.5, "slope_cm-1_per_GPa": 4.7, "kinetic_energy_and_motion": "Mn 53%, F 29%"}, {"frequency_cm-1": 121, "symmetry": "Bu", "allowed_in": "neither Raman nor infrared", "gruneisen_parameter": 2.6, "slope_cm-1_per_GPa": 4.9, "kinetic_energy_and_motion": "Ba 95%"}, {"frequency_cm-1": 124, "symmetry": "Au", "allowed_in": "infrared", "gruneisen_parameter": 4.3, "slope_cm-1_per_GPa": 8.3, "kinetic_energy_and_motion": "Ba 52%, O 22%"}, {"frequency_cm-1": 139, "symmetry": "E1u", "allowed_in": "infrared", "gruneisen_parameter": 1.0, "slope_cm-1_per_GPa": 2.1, "kinetic_energy_and_motion": "F 66%, Mn 24%"}, {"frequency_cm-1": 174, "symmetry": "E1g", "allowed_in": "Raman", "gruneisen_parameter": 2.5, "slope_cm-1_per_GPa": 6.8, "kinetic_energy_and_motion": "O 54%, F 46%"}, {"frequency_cm-1": 202, "symmetry": "Au", "allowed_in": "infrared", "gruneisen_parameter": 0.86, "slope_cm-1_per_GPa": 2.7, "kinetic_energy_and_motion": "O 39%, Mn 36%"}, {"frequency_cm-1": 207, "symmetry": "E2u", "allowed_in": "neither Raman nor infrared", "gruneisen_parameter": 1.66, "slope_cm-1_per_GPa": 5.4, "kinetic_energy_and_motion": "O 90%; turns CO₃ groups"}, {"frequency_cm-1": 210, "symmetry": "E2g", "allowed_in": "Raman", "gruneisen_parameter": 1.58, "slope_cm-1_per_GPa": 5.2, "kinetic_energy_and_motion": "F 95%"}, {"frequency_cm-1": 217, "symmetry": "Bg", "allowed_in": "neither Raman nor infrared", "gruneisen_parameter": 1.15, "slope_cm-1_per_GPa": 3.9, "kinetic_energy_and_motion": "O 61%, C 19%; shifts CO₃ groups"}, {"frequency_cm-1": 217, "symmetry": "Ag", "allowed_in": "Raman", "gruneisen_parameter": 0.12, "slope_cm-1_per_GPa": 0.4, "kinetic_energy_and_motion": "O 89%; turns CO₃ groups"}, {"frequency_cm-1": 224, "symmetry": "Bu", "allowed_in": "neither Raman nor infrared", "gruneisen_parameter": 0.02, "slope_cm-1_per_GPa": 0.1, "kinetic_energy_and_motion": "O 93%; turns CO₃ groups"}, {"frequency_cm-1": 239, "symmetry": "E1g", "allowed_in": "Raman", "gruneisen_parameter": 1.51, "slope_cm-1_per_GPa": 5.7, "kinetic_energy_and_motion": "F 54%, O 46%"}, {"frequency_cm-1": 242, "symmetry": "E1u", "allowed_in": "infrared", "gruneisen_parameter": 0.8, "slope_cm-1_per_GPa": 3.0, "kinetic_energy_and_motion": "O 45%, Mn 43%; stretches Mn–O"}, {"frequency_cm-1": 242, "symmetry": "E2g", "allowed_in": "Raman", "gruneisen_parameter": 0.81, "slope_cm-1_per_GPa": 3.0, "kinetic_energy_and_motion": "O 45%, Mn 43%; stretches Mn–O"}, {"frequency_cm-1": 364, "symmetry": "Ag", "allowed_in": "Raman", "gruneisen_parameter": 0.65, "slope_cm-1_per_GPa": 3.7, "kinetic_energy_and_motion": "F 89%; stretches Mn–F"}, {"frequency_cm-1": 388, "symmetry": "Au", "allowed_in": "infrared", "gruneisen_parameter": 0.95, "slope_cm-1_per_GPa": 5.8, "kinetic_energy_and_motion": "F 65%, Mn 34%; stretches Mn–F"}, {"frequency_cm-1": 394, "symmetry": "Bu", "allowed_in": "neither Raman nor infrared", "gruneisen_parameter": 0.74, "slope_cm-1_per_GPa": 4.6, "kinetic_energy_and_motion": "F 92%; stretches Mn–F"}, {"frequency_cm-1": 425, "symmetry": "Bg", "allowed_in": "neither Raman nor infrared", "gruneisen_parameter": 0.66, "slope_cm-1_per_GPa": 4.4, "kinetic_energy_and_motion": "F 59%, Mn 39%; stretches Mn–F"}, {"frequency_cm-1": 725, "symmetry": "E1u", "allowed_in": "infrared", "gruneisen_parameter": 0.16, "slope_cm-1_per_GPa": 1.8, "kinetic_energy_and_motion": "O 93%; bends CO₃ groups"}, {"frequency_cm-1": 725, "symmetry": "E2g", "allowed_in": "Raman", "gruneisen_parameter": 0.16, "slope_cm-1_per_GPa": 1.8, "kinetic_energy_and_motion": "O 93%; bends CO₃ groups"}, {"frequency_cm-1": 843, "symmetry": "Au", "allowed_in": "infrared", "gruneisen_parameter": -0.1, "slope_cm-1_per_GPa": -1.3, "kinetic_energy_and_motion": "C 77%, O 22%; bends CO₃ groups"}, {"frequency_cm-1": 853, "symmetry": "Bg", "allowed_in": "neither Raman nor infrared", "gruneisen_parameter": -0.04, "slope_cm-1_per_GPa": -0.6, "kinetic_energy_and_motion": "C 76%, O 24%; bends CO₃ groups"}, {"frequency_cm-1": 1099, "symmetry": "Bu", "allowed_in": "neither Raman nor infrared", "gruneisen_parameter": 0.25, "slope_cm-1_per_GPa": 4.4, "kinetic_energy_and_motion": "O 100%; stretches C–O symmetrically"}, {"frequency_cm-1": 1100, "symmetry": "Ag", "allowed_in": "Raman", "gruneisen_parameter": 0.26, "slope_cm-1_per_GPa": 4.4, "kinetic_energy_and_motion": "O 100%; stretches C–O symmetrically"}, {"frequency_cm-1": 1461, "symmetry": "E1u", "allowed_in": "infrared", "gruneisen_parameter": 0.26, "slope_cm-1_per_GPa": 6.0, "kinetic_energy_and_motion": "C 74%, O 26%; stretches C–O antisymmetrically"}, {"frequency_cm-1": 1464, "symmetry": "E2g", "allowed_in": "Raman", "gruneisen_parameter": 0.27, "slope_cm-1_per_GPa": 6.2, "kinetic_energy_and_motion": "C 74%, O 26%; stretches C–O antisymmetrically"}], "bulk_modulus_GPa": 64, "percent_change_of_axes_for_1_percent_of_volume": {"a": 0.22, "c": 0.56}}, "structure": {"cell": {"a": 4.916, "c": 9.856}, "sites": [["Ba", "2b", 0, 0, 0], ["Mn", "2c", "1/3", "2/3", 0.25], ["C", "2d", "2/3", "1/3", 0.25], ["O", "6h", 0.373, 0.128, 0.25], ["F", "4f", "1/3", "2/3", 0.042]], "relaxed_in": "r²SCAN+U (U = 1.7 eV on Mn)", "starting_structure": "a measured one from the Crystallography Open Database"}, "ground_state": {"method": "r²SCAN+U", "program": "dft", "energy_above_hull_meV_per_atom": 7, "magnetic_order": "antiferromagnetic"}, "notes_on_the_results": {"notes": ["A separate calculation of its harmonic spectrum, by frozen waves, found no imaginary mode at its own wavevectors."]}, "run_times": {"this_property": ["r²SCAN+U relaxation in a fixed cell, 7 runs (32 atoms, 108 k-points, spin-polarised): from 19 s (1 step) to 62 s (4 steps) on 16 vCPUs, summing to 5.3 min.", "r²SCAN+U finite-difference Γ-point phonons with their ground state, 3 runs (32 atoms, 24 k-points, spin-polarised): 5.5 to 6.4 min each on 16 vCPUs (AMD EPYC), summing to 18 min.", "Together these used 6.2 vCPU-hours."]}}